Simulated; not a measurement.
{"material": "amorphous Si₁₄Sb₁₂Se₄₈.₈Te₂₅.₂", "family": "chalcogenide glasses", "design": {"Ge": 0, "As": 0, "Sb": 12, "Si": 14, "Ga": 0, "chalcogens": {"Se": 66, "Te": 34}}, "nominal_atomic_percent": {"Si": 14, "Sb": 12, "Se": 48.84, "Te": 25.16}, "method": "One small cell of this glass, which a learned potential quenched from the melt. r²SCAN-D3 in the DFT code relaxed the atoms without spin, in a cell whose volume the potential had set, and HSE06 was run on the result. A gap lies between a cell's highest filled and lowest empty levels at Γ. The gap without tail states leaves about four orbitals per hundred atoms out of each band. The formation energy is from the elements' crystals, with no correction. The quench is many orders of magnitude faster than any real melt's, and the glass has no hydrogen or pores, so a deposited film may be denser or lighter. This composition may crystallise or unmix when it is really melted. In tests r²SCAN-D3 lowered the potential's resting cells by 20 to 75 meV/atom, so the potential's structures are approximate. No glass with Sb and without Ge was compared with measurements. In such selenides this potential has given Sb four Se at 2.72 Å, where measured Ge–Ga–Sb–Se glasses have three at 2.58 Å, so this network may be its artefact.", "check_against_measurements": "None of these values has been checked against measurements.", "atoms_in_the_cell": {"Sb": 8, "Se": 38, "Si": 11, "Te": 20}, "shows_crystalline_order": false, "formation_energy_ev_per_atom": -0.185, "relaxation": {"converged": true, "steps": 19, "energy_change_ev": -2.684, "largest_force_left_ev_per_angstrom": 0.045}, "structure_from_the_learned_potential": {"cubic_cell_side_angstrom": 13.682, "positions_angstrom": {"Sb": [[11.847, 12.893, 1.294], [1.77, 6.201, 5.197], [10.374, 1.182, 5.457], [11.136, 4.28, 13.541], [12.434, 3.959, 3.387], [2.793, 12.406, 6.184], [5.733, 1.169, 4.934], [7.39, 4.601, 10.204]], "Se": [[7.256, 5.881, 3.821], [13.001, 12.232, 7.822], [8.872, 11.305, 8.859], [4.257, 6.823, 5.54], [9.813, 4.792, 8.903], [9.257, 10.444, 2.255], [12.032, 5.622, 5.416], [1.235, 8.346, 6.595], [4.359, 5.69, 1.817], [9.769, 0.644, 2.054], [10.768, 6.69, 12.567], [5.457, 4.12, 12.158], [4.498, 3.502, 4.846], [4.2, 8.633, 8.845], [10.876, 8.245, 8.253], [10.219, 4.642, 2.25], [0.571, 0.522, 8.329], [7.676, 6.527, 0.231], [2.088, 8.737, 2.365], [3.561, 11.6, 0.512], [7.642, 8.041, 10.198], [0.831, 11.859, 11.312], [7.283, 2.209, 9.181], [9.779, 13.377, 11.83], [6.504, 12.611, 1.968], [8.897, 3.217, 12.607], [13.161, 13.372, 3.463], [6.966, 10.067, 12.949], [3.518, 8.522, 12.504], [10.65, 1.191, 8.058], [7.371, 8.535, 6.723], [6.746, 2.835, 1.788], [4.384, 10.436, 5.568], [5.824, 5.383, 8.228], [12.897, 1.196, 13.596], [8.653, 3.13, 5.738], [5.662, 9.041, 2.577], [0.269, 5.435, 1.81]], "Si": [[8.6, 12.558, 2.885], [8.746, 9.056, 8.464], [6.295, 6.912, 2.02], [6.226, 7.592, 8.464], [7.104, 10.457, 1.502], [3.499, 8.648, 6.657], [2.272, 9.726, 0.308], [7.141, 4.265, 13.659], [4.728, 10.46, 12.597], [5.692, 4.363, 3.117], [9.094, 2.848, 7.976]], "Te": [[1.855, 4.131, 7.287], [4.758, 11.669, 10.375], [10.39, 11.084, 10.918], [10.6, 7.477, 4.403], [0.218, 4.439, 11.088], [13.111, 7.054, 11.643], [11.814, 1.104, 11.215], [13.603, 10.298, 13.138], [2.531, 1.305, 11.769], [2.939, 2.813, 0.324], [13.352, 7.889, 2.177], [3.479, 13.555, 3.647], [11.329, 9.522, 6.084], [13.048, 4.673, 8.472], [5.126, 0.433, 11.556], [8.524, 12.699, 5.414], [4.749, 0.323, 7.419], [0.623, 10.482, 9.161], [0.706, 1.773, 6.078], [1.355, 1.256, 2.192]]}}, "structure_relaxed_by_dft": {"cubic_cell_side_angstrom": 13.682, "positions_angstrom": {"Sb": [[12.006, 12.833, 1.918], [2.009, 6.276, 5.048], [10.526, 1.096, 4.987], [11.236, 4.413, 13.533], [12.598, 4.12, 3.182], [2.817, 12.928, 6.415], [6.087, 1.225, 4.97], [7.44, 4.687, 10.078]], "Se": [[7.17, 5.915, 3.846], [12.988, 12.943, 8.481], [8.686, 11.276, 9.238], [4.422, 7.194, 5.392], [9.745, 4.842, 7.935], [9.245, 10.41, 2.0], [12.494, 5.827, 5.128], [1.193, 8.437, 6.259], [4.35, 5.789, 1.76], [9.781, 0.54, 1.901], [11.057, 6.866, 12.632], [5.57, 4.225, 11.985], [4.429, 3.292, 4.477], [3.855, 8.455, 8.809], [10.533, 8.133, 8.809], [10.289, 4.752, 2.28], [0.79, 1.061, 8.613], [7.683, 6.683, 0.245], [1.962, 8.874, 2.378], [3.509, 11.534, 0.263], [7.125, 7.938, 10.368], [1.334, 11.405, 11.222], [7.555, 2.165, 9.324], [10.134, 12.611, 12.53], [6.44, 12.585, 2.055], [9.015, 3.442, 12.565], [12.685, 13.264, 4.432], [7.006, 10.339, 12.795], [3.726, 8.335, 12.565], [10.576, 1.108, 7.637], [7.215, 8.675, 6.942], [6.86, 2.995, 1.617], [4.372, 10.789, 5.87], [5.768, 5.266, 8.104], [13.238, 0.897, 0.397], [7.994, 2.953, 5.585], [5.713, 9.119, 2.578], [0.348, 5.481, 1.387]], "Si": [[8.586, 12.475, 2.78], [8.423, 9.059, 8.83], [6.292, 6.979, 2.03], [5.922, 7.492, 8.454], [7.042, 10.498, 1.356], [3.426, 8.858, 6.573], [2.331, 9.569, 0.219], [7.207, 4.432, 13.538], [4.742, 10.402, 12.372], [5.68, 4.385, 2.986], [8.979, 2.708, 7.66]], "Te": [[1.874, 4.43, 7.324], [4.707, 11.635, 10.15], [10.647, 10.77, 10.86], [10.409, 7.344, 4.781], [13.261, 4.11, 10.633], [13.376, 6.737, 11.522], [11.613, 0.937, 11.973], [13.679, 9.935, 12.939], [2.536, 1.242, 11.961], [3.034, 2.554, 0.62], [13.353, 7.877, 1.904], [3.115, 12.871, 3.606], [11.132, 9.214, 6.555], [12.428, 4.621, 8.048], [5.116, 0.326, 11.466], [8.729, 12.639, 5.273], [4.954, 0.775, 7.474], [0.669, 10.828, 8.865], [1.041, 2.031, 6.12], [1.59, 1.29, 2.649]]}}, "run_times": ["a learned potential's quench at 0.5 K/ps in LAMMPS, 4 melts to a run, 4 runs (399 to 401 atoms): 5,212 to 5,299 s each on 4 vCPUs (AMD EPYC).", "a learned potential's quench of 6 small cells in LAMMPS (80 atoms): 207 s on 4 vCPUs (AMD EPYC).", "r²SCAN-D3 relaxation, 6 runs (77 to 80 atoms): 150 to 338 s each on 16 vCPUs (AMD EPYC, Intel Xeon).", "r²SCAN-D3 single point, 6 runs (77 to 80 atoms): 11 to 36 s each on 16 vCPUs (AMD EPYC, Intel Xeon).", "HSE06 single point, 6 runs (77 to 80 atoms): 40 to 112 s each on 16 vCPUs (Intel Xeon)."]}